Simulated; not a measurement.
{"what": "The passage of one Nb atom through graphene with a six-atom hole (one ring) whose 6 rim atoms each carry one H.", "series": ["Metals through graphene with a six-atom hole (one ring) whose 6 rim atoms each carry one H (the metal changes)", "Nb through openings in graphene (the opening changes)", "Nb through sheets with a six-atom hole (one ring) whose 6 rim atoms each carry one H (the sheet changes)"], "method": "Plane-wave PAW DFT in our DFT code, with a smooth cutoff about 510 eV, Gaussian smearing of 0.05 eV, a dipole correction and a search for lower electronic states at each minimum and top. Structures, and every value that names no other method, are from r²SCAN+rVV10 on a shifted 2×2 k-mesh, at its own lattice constant. The values of HSE06+rVV10, rev-vdW-DF2, RPBE are single points at those structures, and not their own minima or saddles. HSE06's rVV10 has our DFT code's own fitted damping. RPBE has no dispersion. Each value under energies includes the change that r²SCAN+rVV10 gave on a shifted 4×4 k-mesh. The periodic cell is neutral, with one guest, and the sheet free-standing, with no substrate, metal film or field. Energies are static, with no zero-point or thermal terms, and with collinear spin and no spin–orbit coupling.", "search": "The learned potential PET-MAD-S 1.6 proposed the structures: it dropped the atom on up to ten spots of each face (or of one, where they're alike) and put it at 16 random places in the sheet, all within 3.4 Å of the defect's middle, and relaxed 6 ways through, of which 1 had its minima relaxed in DFT. The minima and tops given here were then relaxed in r²SCAN+rVV10, with every atom free and the cell fixed, the tops by a climbing elastic band. The atom was also dropped into the widest channel in r²SCAN+rVV10 itself. The path is the lowest over all those hops, which may be joined through copies by symmetry. Hops that looked far lower than the highest weren't climbed. No path was tried on which the atom stays behind in place of one of the sheet's, so a lower route may exist. The landings and the path were chosen on the coarser k-mesh. In choosing the deepest minimum, one more within 0.15 eV of the lowest was also compared on the finer one.", "lab_check": "The barriers are unchecked, as we found no measured one for a metal's passage through a known opening. Against related measurements, mostly on supported sheets or bulk crystals, r²SCAN+rVV10 missed two of our marks. Taking a top under the free atom's energy plus 0.3 eV as passable, it gave 4 of 5 reported outcomes (3 of them inferred with DFT's help), but not the only one that was blocked, Au at bilayer silica. For K on graphene it gave a binding 46% (0.46 eV) stronger, and a height just over 7% lower, than those on graphite, against marks of 25% and 7%. It met our marks on 6 bond lengths in graphene's holes (1.2% off on average; 4 are EXAFS fits of N-doped carbon powders) and on adatoms' sites and magnetism (5 of 6 right, but not Co's site).", "known_errors": "The search can miss a lower path or minimum. A second one, with other random starts and twice the effort, moved 5 of 58 random cases' barriers by over 0.1 eV: one down by 0.4 eV (53%), and four up by 8 to 14%. Another learned potential led DFT to a barrier over 0.1 eV lower in 2 of 27 (by 4 to 5%), and to such a deeper minimum in 1 of 28 (by 7% of its binding). Cells about twice as large moved 10 barriers by 0.05 eV on average (1.5% of their mean, but 45% of the smallest), and their binding energies by up to 7%, though the cases that depend most on the k-mesh weren't among them. In 4 cases VASP, on the same structures, differed by up to 0.02 eV in the barrier (at most 8%) and up to 0.13 eV in the binding energy (29% of that one).", "definitions": "A minimum counts if the guest has pulled none of the sheet's atoms from its place and lies within 4.2 Å of the defect's axis, or else only where no other was found. A landing is the lowest such one that an atom dropped from that side relaxed into, which can lie within the sheet, or at which the proposed paths stopped at over 0.5 Å from the middle on that side, if the way from there has the same top. A barrier is the path's top over that landing, so it leaves out the energy to get away again afterwards. The binding energy is the free atom's and the empty sheet's, less that of the deepest minimum that counts, which needn't lie on the path. A height is over the sheet's middle plane, as that lies about the atom. The solid metal is bcc Nb.", "empty_sheet": {"cell": "C66H6", "unstrained_lattice_constant_A": 2.455, "faces_are_alike": true, "widest_straight_channel_radius_to_the_nuclei_A": 1.82, "buckling_A": 0.02, "cell_moment_muB": {"r²SCAN+rVV10": 0.0, "HSE06+rVV10": 0.0, "rev-vdW-DF2": 0.0, "RPBE": 0.0}, "work_function_of_the_upper_face_eV": 4.26, "about": "This is the lowest form that was found from starts near the plain cut. One whose atoms have hopped to other sites could be lower.", "largest_move_as_the_opening_relaxed_A": 0.13}, "free_atom_moment_muB": {"r²SCAN+rVV10": 5.0, "HSE06+rVV10": 5.0, "rev-vdW-DF2": 5.0, "RPBE": 5.0}, "outcome": "The highest hop stays outside the sheet, on one face, so the crossing itself is easier than the barrier. In r²SCAN+rVV10 the cell's moment is 3 μB at the upper landing and 1 at the top, so the barrier assumes that the spin changes freely on the way.", "energies": {"barrier_from_above_eV": {"HSE06+rVV10": 1.36, "rev-vdW-DF2": 0.97, "RPBE": 1.04}, "binding_energy_eV": {"r²SCAN+rVV10": 2.02, "HSE06+rVV10": 2.08, "rev-vdW-DF2": 2.32, "RPBE": 1.63}, "top_over_the_free_atom_eV": {"HSE06+rVV10": -0.71, "rev-vdW-DF2": -1.34, "RPBE": -0.59}, "deepest_minimum_over_the_solid_metal_eV": {"r²SCAN+rVV10": 4.75}, "top_over_the_solid_metal_eV": {"r²SCAN+rVV10": 6.01}, "deepest_minimum_over_an_adatom_on_the_perfect_sheet_eV": {"r²SCAN+rVV10": -0.77, "HSE06+rVV10": -0.88, "rev-vdW-DF2": -0.85, "RPBE": -0.9}, "top_over_an_adatom_on_the_perfect_sheet_eV": {"rev-vdW-DF2": 0.12, "RPBE": 0.14}}, "rates": {"about": "log₁₀ of the passages a second of an atom at the upper landing, by Arrhenius's law with an assumed, and not calculated, attempt frequency of 10¹³ per second. It leaves out getting away on the far side, and the atom's leaving by easier ways.", "at_100_C": {"r²SCAN+rVV10": -4.2, "HSE06+rVV10": -5.4, "rev-vdW-DF2": -0.1, "RPBE": -1.0, "spread_in_decades": 5.3}, "at_400_C": {"r²SCAN+rVV10": 3.5, "HSE06+rVV10": 2.8, "rev-vdW-DF2": 5.7, "RPBE": 5.2, "spread_in_decades": 2.9}}, "landing_from_above": {"height_A": 1.74, "nearest_neighbours_A": {"C": [2.28, 2.28, 2.29, 2.29]}, "guest_hirshfeld_moment_muB": 2.78, "guest_bader_charge_e": 0.88, "largest_move_of_a_sheet_atom_A": 0.83, "cell_moment_muB": {"r²SCAN+rVV10": 3.0, "HSE06+rVV10": 3.0, "rev-vdW-DF2": 3.0, "RPBE": 3.0}, "work_function_of_the_upper_face_eV": 3.66}, "top_of_the_path": {"nearest_neighbours_A": {"H": [1.81], "C": [2.02, 2.13, 2.29, 2.37]}, "guest_hirshfeld_moment_muB": 1.19, "guest_bader_charge_e": 1.19, "largest_move_of_a_sheet_atom_A": 1.75, "cell_moment_muB": {"r²SCAN+rVV10": 1.0, "HSE06+rVV10": 1.0, "rev-vdW-DF2": 1.0, "RPBE": 1.0}, "work_function_of_the_upper_face_eV": 3.73, "energy_of_bending_the_sheet_alone_eV": 2.82}, "lower_minimum_with_an_atom_of_the_sheet_out_of_its_place": {"under_the_deepest_that_counts_eV": 0.43, "height_A": 1.12, "from_the_axis_A": 1.48, "nearest_neighbours_A": {"H": [1.77, 1.8], "C": [2.03, 2.03, 2.6, 2.6]}, "sheet_bonds_opened": ["C–H from 1.08 to 2.91 Å", "C–H from 1.08 to 3.38 Å"]}, "path": {"about": "From above to below, in r²SCAN+rVV10, without the finer mesh. Energies count from the landing from above, and the images' include the smearing's entropy.", "steps": [{"minimum_eV": 0.0, "height_A": 1.74, "nearest_neighbours_A": {"C": [2.28, 2.28, 2.29, 2.29]}}, {"hop": "climbed", "top_eV": 1.29, "images_height_A": [1.74, 1.68, 1.25, 1.17, 1.42, 1.4, 1.47, 1.2, 1.2], "images_eV": [0.0, 0.13, 1.29, 0.39, 0.19, 0.2, 0.22, -0.05, -0.06], "images_cell_moment_muB": [3.0, 3.0, 1.0, 1.0, 1.0, 1.0, 1.0, 1.0, 1.0]}, {"minimum_eV": -0.06, "height_A": 1.2, "nearest_neighbours_A": {"H": [1.81, 2.02], "C": [1.98, 2.08, 2.51, 2.54]}}, {"hop": "climbed", "top_eV": 0.22, "images_height_A": [1.2, 1.31, 1.3, 1.21, 0.84, 1.1, 0.98, 1.12], "images_eV": [-0.06, 0.07, 0.08, -0.06, -0.1, -0.08, 0.22, -0.43], "images_cell_moment_muB": [1.0, 1.0, 1.0, 1.0, 1.0, 1.0, 1.0, 1.0], "its_dips_relaxed": [{"minimum_eV": -0.18, "height_A": 0.83, "nearest_neighbours_A": {"H": [1.74, 1.79], "C": [2.01, 2.01]}}]}, {"minimum_eV": -0.43, "height_A": 1.12, "nearest_neighbours_A": {"H": [1.77, 1.8], "C": [2.03, 2.03, 2.6, 2.6]}}, {"hop": "climbed", "top_eV": 0.56, "images_height_A": [1.12, 0.3, 0.24, 0.81, 0.94, 0.05, -0.13, -0.06, -0.43], "images_eV": [-0.43, 0.43, 0.37, -0.17, -0.29, 0.32, 0.56, 0.38, 0.4], "images_cell_moment_muB": [1.0, 1.0, 1.0, 1.0, 1.0, 1.0, 1.0, 1.0, 3.0], "its_dips_relaxed": [{"minimum_eV": -0.43, "height_A": 1.12, "nearest_neighbours_A": {"H": [1.77, 1.8], "C": [2.03, 2.03, 2.6, 2.6]}}]}, {"minimum_eV": 0.4, "height_A": -0.43, "nearest_neighbours_A": {"H": [1.78, 1.97, 2.06], "C": [2.07, 2.44]}}, {"hop": "climbed", "top_eV": 0.51, "images_height_A": [-0.43, -0.5, -0.42, -0.27, -0.17], "images_eV": [0.4, 0.43, 0.51, 0.46, 0.44], "images_cell_moment_muB": [3.0, 3.0, 3.0, 3.0, 3.0]}, {"minimum_eV": 0.44, "height_A": -0.17, "nearest_neighbours_A": {"H": [1.78, 1.99, 2.09], "C": [2.09, 2.42]}}, {"hop": "climbed", "top_eV": 0.99, "images_height_A": [-0.17, -0.49, -0.45, -0.52, -0.94, -1.56, -1.74], "images_eV": [0.44, 0.47, 0.41, 0.99, 0.85, 0.27, 0.0], "images_cell_moment_muB": [3.0, 3.0, 3.0, 3.0, 3.0, 3.0, 3.0], "its_dips_relaxed": [{"minimum_eV": 0.4, "height_A": -0.43, "nearest_neighbours_A": {"H": [1.78, 1.98, 2.05], "C": [2.07, 2.44]}}]}, {"minimum_eV": 0.0, "height_A": -1.74, "nearest_neighbours_A": {"C": [2.28, 2.28, 2.29, 2.29]}}], "crosses_this_far_from_the_axis_A": 0.8}, "structures": {"about": "Cartesian positions in Å, from r²SCAN+rVV10, of the guest and of 24 of the sheet's atoms about its way.", "cell": [[14.728, 0.0, 0.0], [-7.364, 12.755, 0.0], [0.0, 0.0, 14.0]], "empty": ["C 0.00 2.89 -0.01", "C 2.47 -2.83 0.00", "C 2.51 -1.45 0.00", "C 2.51 1.45 -0.01", "C 3.69 0.72 0.00", "C 3.69 -0.72 0.00", "C -3.69 -3.55 0.00", "C -3.69 0.72 0.00", "C -1.23 -4.97 0.00", "C -2.47 -2.83 0.01", "C -1.22 -3.55 0.01", "C -3.69 -0.72 0.00", "C -2.51 -1.45 0.01", "C -2.50 1.45 0.00", "C -2.47 2.83 0.00", "C 1.23 -4.97 0.00", "C 0.00 -2.89 0.01", "C 1.22 -3.55 0.00", "H -1.57 -0.91 0.01", "H -1.57 0.91 0.00", "H 0.00 1.82 -0.01", "H 1.57 0.91 -0.01", "H 1.57 -0.91 0.00", "H 0.00 -1.82 0.01"], "landing_from_above": ["Nb -1.27 -2.21 1.55", "C 0.00 2.89 0.14", "C 2.47 -2.84 -0.02", "C 2.50 -1.45 0.03", "C 2.50 1.44 0.14", "C 3.68 0.72 0.11", "C 3.68 -0.73 0.07", "C -3.70 -3.56 -0.14", "C -3.70 0.72 -0.01", "C -1.23 -4.98 -0.14", "C -2.47 -2.85 -0.30", "C -1.23 -3.56 -0.30", "C -3.69 -0.70 -0.09", "C -2.45 -1.41 -0.24", "C -2.50 1.44 0.03", "C -2.47 2.82 0.08", "C 1.23 -4.95 -0.03", "C 0.00 -2.82 -0.24", "C 1.24 -3.55 -0.09", "H -1.68 -0.90 -0.82", "H -1.58 0.89 0.05", "H 0.00 1.81 0.17", "H 1.57 0.90 0.16", "H 1.56 -0.93 0.04", "H 0.07 -1.90 -0.82"], "top_of_the_path": ["Nb -0.64 -1.77 0.98", "C -0.01 2.90 0.23", "C 2.47 -2.85 -0.30", "C 2.49 -1.45 -0.34", "C 2.49 1.45 -0.05", "C 3.67 0.72 -0.09", "C 3.67 -0.72 -0.17", "C -3.69 -3.55 0.02", "C -3.69 0.73 0.30", "C -1.23 -4.97 -0.16", "C -2.46 -2.84 -0.09", "C -1.23 -3.55 -0.33", "C -3.68 -0.70 0.21", "C -2.46 -1.43 0.20", "C -2.51 1.46 0.41", "C -2.47 2.84 0.32", "C 1.23 -4.95 -0.17", "C 0.00 -2.86 -0.74", "C 1.24 -3.57 -0.40", "H -1.30 -0.76 -0.37", "H -1.59 0.91 0.52", "H -0.01 1.82 0.23", "H 1.56 0.91 -0.08", "H 1.55 -0.94 -0.53", "H 0.01 -2.29 -1.68"]}, "run_times": ["relaxation with r²SCAN+rVV10 in our DFT code (2 atoms): 4 s on 8 vCPUs (AMD EPYC).", "starting structures, relaxed by the learned potential PET-MAD-S 1.6 (72 atoms): 65 s on 4 vCPUs (AMD EPYC).", "r²SCAN+rVV10 relaxations in our DFT code, with searches for lower electronic states, 20 runs (72 to 73 atoms): 57 to 613 s each on 16 vCPUs (AMD EPYC, Intel Xeon).", "a search for resting places and paths, by the learned potential PET-MAD-S 1.6 (73 atoms): 3,748 s on 8 vCPUs (AMD EPYC).", "r²SCAN+rVV10 climbing elastic band in our DFT code, with a search for lower electronic states at its top, 6 runs (73 atoms): 398 to 3,074 s each on 16 vCPUs (AMD EPYC, Intel Xeon).", "single points in our DFT code, with searches for lower electronic states, by r²SCAN+rVV10, rev-vdW-DF2, RPBE, 5 runs (1 to 73 atoms): 135 to 472 s each on 16 vCPUs (AMD EPYC, AMD EPYC 9755).", "HSE06+rVV10 single point in our DFT code, started from r²SCAN+rVV10's, with searches for lower electronic states, 4 runs (1 to 73 atoms): 22 to 27 s each on one H200.", "single points in our DFT code, with searches for lower electronic states, by r²SCAN+rVV10 (72 atoms): 194 s on 16 vCPUs (AMD EPYC).", "r²SCAN+rVV10 relaxation of the solid metal in our DFT code (1 atoms): 13 s on 8 vCPUs (AMD EPYC)."]}